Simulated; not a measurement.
{"formula": "C4H6N11NaO2", "space_group": "C2/c", "property": "band gap under pressure", "method": {"name": "r²SCAN+rVV10, from cells of slightly less and more volume with the shape and atoms relaxed, at 0 K", "program": "dft", "known_error": "In our tests of r²SCAN on nine mostly stiff crystals without moments, the gap's dE/d ln V was on average 1.0 eV from the measured one and its dE/dP 7 meV per GPa, though a soft crystal's error per GPa can be many times that."}, "notes": ["Its molecules, chains or layers are only weakly bound to one another, so the modulus, and any slope per GPa, is rough.", "The remaining notes are on the crystal's structure and ground state.", "The gap in r²SCAN+rVV10 is typically 20 to 30% too narrow, by our tests."], "caution": "Some of these results are doubtful; see the notes after them.", "structure": {"cell": {"a": 16.09, "b": 9.096, "c": 6.927, "beta": 106.01}, "sites": [["Na", "4e", 0, 0.0707, 0.25], ["C", "8f", 0.0578, 0.4394, 0.3556], ["C", "8f", 0.1983, 0.4683, 0.6122], ["O", "8f", 0.0748, 0.1132, 0.9842], ["N", "4e", 0, 0.3441, 0.25], ["N", "8f", 0.039, 0.419, 0.8219], ["N", "8f", 0.132, 0.3906, 0.4981], ["N", "8f", 0.1421, 0.2483, 0.5548], ["N", "8f", 0.2125, 0.2429, 0.6984], ["N", "8f", 0.2492, 0.3775, 0.739], ["H", "8f", 0.0666, 0.2147, 0.9364], ["H", "8f", 0.1354, 0.1073, 0.0611], ["H", "8f", 0.208, 0.4152, 0.1028]], "relaxed_in": "r²SCAN+rVV10", "starting_structure": "a measured one from the Crystallography Open Database"}, "values": {"gap_slope_with_pressure_meV_per_GPa": -153, "gap_slope_with_log_volume_eV": 2.86, "least_direct_gap_slope_with_log_volume_eV": 3.39, "hydrostatic_bulk_modulus_GPa": 18.7}, "ground_state": {"method": "r²SCAN+rVV10", "program": "dft", "energy_above_hull_meV_per_atom": 284, "band_gap_eV": 3.27, "magnetic_order": "none"}, "notes_on_the_results": {"notes": ["With 2% less and more volume (steps of 0.02 in ln V), and the shape and atoms relaxed, the pressure changes by +0.40 and −0.35 GPa, which is a bulk modulus of 18.7 GPa. Each 1% of volume changes a by 0.79%, b by 0.30% and c by 0.14%, and the angles too.", "The r²SCAN+rVV10 gap changes by −58 meV when squeezed and by +56 meV when stretched, so dE/d ln V is 2.86 eV and dE/dP is −152.6 meV per GPa.", "The least direct gap changes by −68 meV when squeezed and by +67 meV when stretched, so its dE/d ln V is 3.39 eV and its dE/dP is −180.8 meV per GPa.", "In this method a strain lowers the structure's energy, so it is mechanically unstable, and these results are for it with its symmetry kept.", "The remaining notes are on the crystal's structure and ground state.", "Its volume ends 5% smaller than in the measured structure from which it began. The calculation leaves out thermal and zero-point expansion."]}, "run_times": {"this_property": ["r²SCAN+rVV10 relaxation in a fixed cell, 9 runs (48 atoms, 80 k-points): from 16 s (1 step) to 71 s (12 steps) on 16 vCPUs, summing to 7.0 min.", "r²SCAN+rVV10 single point with band energies, 3 runs (48 atoms, 24 k-points, bands at 34 k-points): 12 to 13 s each on 16 vCPUs (AMD EPYC), summing to 37 s.", "Together these used 2.0 vCPU-hours."]}}